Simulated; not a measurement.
{"formula": "ZnTe", "space_group": "P6_3mc", "property": "point defect", "of": {"defect": "In on Zn's site", "site": ["Zn", "2b", "1/3", "2/3", 0.7499]}, "method": {"name": "r²SCAN+rVV10 supercell at one k-point, searched from several starting structures in PBEsol, corrected for its size, and set against HSE06's band edges", "program": "VASP 6.6.1, with our DFT code for the band edges and the permittivity, and pydefect 0.10.1 for the correction"}, "notes": ["Charges from +1 to −1 were calculated, in a supercell of 112 atoms whose images lie 11.4 Å apart. There, at one mean-value k-point, away from Γ, VASP relaxed 14 defect structures with PBEsol, and then, with r²SCAN+rVV10, the best at each charge that the defect held. A relaxation stops, often at its first step in the second functional, once it is predicted to gain under 4 meV more in the first or 8 meV in the second, and that gain is counted. One that runs out of steps may have up to 50 meV left. The size correction (after Kumagai and Oba) uses a static permittivity of 10.2 to 10.3 by axis. Of three sites it is on the one that is lowest at a charge of +1, by 0.02 and 0.02 eV in PBEsol. Its other charges were started only there, and on another site its levels may differ. Of the four sites that Zn has, only three were calculated.", "The remaining notes are on the crystal's structure and ground state.", "A crystal with this formula and space group has been made, but this one began from another, predicted structure, and needn't have the same arrangement of atoms.", "The gap in r²SCAN+rVV10 is typically 20 to 30% too narrow, by our tests.", "With spin–orbit coupling a gap in r²SCAN+rVV10 is usually too narrow, so it needn't be nearer the real one than the gap without."], "caution": "Some of these results are doubtful; see the notes after them.", "structure": {"cell": {"a": 4.297, "c": 28.127}, "sites": [["Zn", "2a", 0, 0, 0], ["Zn", "2b", "1/3", "2/3", 0.1248], ["Zn", "2b", "1/3", "2/3", 0.3752], ["Zn", "2b", "1/3", "2/3", 0.7499], ["Te", "2a", 0, 0, 0.0936], ["Te", "2b", "1/3", "2/3", 0.2184], ["Te", "2b", "1/3", "2/3", 0.4687], ["Te", "2b", "1/3", "2/3", 0.8438]], "relaxed_in": "r²SCAN+rVV10", "starting_structure": "a guess, made by putting other elements into another crystal's structure, and relaxing or resizing it with learned potentials"}, "values": {"host_band_gap_eV": 2.33, "stable_charges": [1, -1], "transition_levels": [{"charges": "+1/-1", "above_valence_band_eV": 1.73, "below_conduction_band_eV": 0.6}], "formation_energy_with_fermi_level_at_valence_band_top_eV": {"+1": -0.61, "-1": 2.84}, "formation_energy_with_fermi_level_in_mid_gap_eV": 0.55, "growth_for_these_energies": {"favours_the_defect": "most", "chemical_potentials_from_elements_at_0_K_eV": {"In": -0.01, "Zn": -0.2}, "in_equilibrium_with": ["solid InTe (structure by analogy)"]}}, "ground_state": {"method": "r²SCAN+rVV10", "program": "our DFT code", "energy_above_hull_meV_per_atom": 0, "magnetic_order": "none"}, "notes_on_the_results": {"notes": ["Aligned by the mean electrostatic potential, HSE06's valence-band top lies 0.26 eV below r²SCAN+rVV10's, and its conduction-band bottom 0.22 eV above r²SCAN+rVV10's, whose gap is 1.85 eV with the supercell's settings. These values leave out spin–orbit coupling, which narrows the ground state's gap by 0.27 eV. Unless it is said below, a deep level stays put while those edges move, so its depth changes by that edge's shift.", "The level (+1/−1) takes more than one electron at once (negative U), and there the charge 0 lies 0.11 eV higher with its electron self-trapped (and its self-interaction taken out).", "At a charge of +1, it has 4 Te at 2.77 Å, where Zn had 4 Te at 2.64 Å. At a charge of −1, it has 5 Te at 2.91 to 3.42 Å and 2 Zn at 3.06 to 3.10 Å, where Zn had 4 Te at 2.64 Å (of which 1 Te is now 4.30 Å away), and lies 2.0 Å off the site.", "The following capture's numbers are only for information, and aren't settled, since one of its two states is never stable. At a charge of 0 the defect can capture a hole from the valence-band top, which frees 1.83 eV. The atoms then move, by 4.4 amu^½ Å in mass-weighted distance, and give 0.34 eV to phonons, so the emission peaks at 1.49 eV. Of that relaxation, 0.03 eV is the correction for the cell's size, mostly for the ions' polarisation beyond it. The motion and its forces are only those within the cell. By the forces that set off that motion, the phonons' mean energy is 17 meV, and so the Huang–Rhys factor is 20. That makes the band 0.18 eV wide at half its height in the cold, and 0.32 eV at 300 K. The two states' parabolas cross 1.6 eV up, which is the classical barrier to capture without light. Any error in HSE06's gap passes into these energies. This capture is at the level (+1/0), 1.83 eV above the valence-band top and 0.49 eV below the conduction-band bottom. That isn't among the levels above, since the state at a charge of 0 misses being stable by 0.11 eV where it comes nearest. In that state the electron traps itself. 34% of its orbital is on one In, with 48% in all on four Te nearby. The In's 4 bonds to Te, of 2.77 Å, lengthen by between 0.12 and 0.14 Å.", "With the Fermi level at the valence-band top, the formation energy is 1.22 eV at a charge of 0. By these runs that charge is never stable.", "With the Fermi level less than 0.61 eV above the valence-band top its energy is below zero, so it would form until it had pushed the Fermi level back.", "At a charge of −1 it has moved so far that it is really an interstitial beside a vacancy. Only the nearest neighbours are listed, so longer bonds may be left out.", "Another form of this crystal is 1 meV per atom lower, so this one may be unstable to a distortion that this supercell can't hold."], "on_the_method": {"known_error": "Twenty donors' levels were 0.15 eV from measured ones on average, but the seven deeper than 0.1 eV were 0.4 off and the worst 1.4; formation energies were 0.5 eV off for Schottky and Frenkel pairs, nearly all in halides, and a like calculation of neutral oxygen vacancies was 0.8 eV off."}}, "run_times": {"this_property": ["Our DFT code, r²SCAN single point, 2 runs (16 atoms): 14 s (27 k-points) and 42 s (162 k-points) on 4 vCPUs (AMD EPYC).", "Our DFT code, r²SCAN single point with band energies (16 atoms, 27 k-points, bands at 32 k-points): 18 s on 16 vCPUs (AMD EPYC).", "Our DFT code, r²SCAN single point with band energies (16 atoms, 27 k-points, bands at 3 k-points): 12 s on 4 vCPUs (AMD EPYC).", "Our DFT code, HSE06 single point with band energies (16 atoms, 27 k-points, bands at 1 k-point): 2.3 min on 16 vCPUs (Intel Xeon).", "Our DFT code, r²SCAN single point with band energies (16 atoms, 49 k-points, bands at 4 k-points): 15 s on 4 vCPUs (Intel Xeon).", "Our DFT code, r²SCAN DFPT Γ-point phonons, permittivity and Born charges with their ground state (16 atoms, 49 k-points, 200-point k-mesh for the density and further k-points of its own for the field's response): 2.6 min on 16 vCPUs (Intel Xeon).", "pydefect, finite-size charge corrections, 18 runs: 2 to 5 s each on 4 vCPUs (AMD EPYC), summing to 57 s.", "Its runs, timed or not, include those on the perfect crystal, and any on an element, but not those behind its hull of competing phases."]}}